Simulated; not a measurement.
{"formula": "RhCu", "space_group": "R-3m", "property": "magnetic ordering temperature, exchange couplings and magnons", "method": {"name": "r²SCAN linear response, with a classical Monte Carlo", "program": "The DFT code and UppASD 6.0.2"}, "notes": ["The spins are turned slightly, with all the electrons free to relax, and the energy is mapped on E = −Σ J e·e over pairs of unit vectors, so a positive J favours parallel spins.", "The Curie–Weiss temperature is much rougher than an ordering temperature, and can have the wrong sign where couplings compete.", "A coupling's neighbours are the number of such pairs that an atom of its first site has, on average."], "caution": "Some of these results are doubtful; see the notes after them.", "structure": {"cell": {"a": 2.646, "c": 12.688}, "sites": [["Rh", "3a", 0, 0, 0], ["Cu", "3b", 0, 0, 0.5]], "relaxed_in": "r²SCAN", "starting_structure": "a calculated one from the Materials Project"}, "values": {"curie_temperature_K": 103, "mean_field_temperature_K": 131, "curie_weiss_temperature_K": 131, "model_keeps_the_order": true, "magnon_bandwidth_meV": 251, "mean_spins_with_what_they_induce_μB": {"Rh": 0.4}, "chief_couplings": [{"pair": "Rh–Rh", "distance_Å": 2.65, "neighbours": 6, "J_meV": 4.37}, {"pair": "Rh–Rh", "distance_Å": 4.5, "neighbours": 6, "J_meV": 0.55}, {"pair": "Rh–Rh", "distance_Å": 4.58, "neighbours": 6, "J_meV": -0.16}, {"pair": "Rh–Rh", "distance_Å": 5.22, "neighbours": 6, "J_meV": 0.51}, {"pair": "Rh–Rh", "distance_Å": 7.0, "neighbours": 12, "J_meV": -0.36}, {"pair": "Rh–Rh", "distance_Å": 7.94, "neighbours": 6, "J_meV": 0.57}]}, "ground_state": {"method": "r²SCAN", "program": "dft", "energy_above_hull_meV_per_atom": 62, "magnetic_order": "ferromagnetic", "kind_of_order_is_decided_in_this_method": false}, "notes_on_the_results": {"notes": ["In this calculation it is a metal.", "All of one atom's couplings add up to: Rh +33.8 meV. The model fades them out between 12 and 24 Å, and each sum is of the faded ones, though the chief couplings are given whole.", "In the model this order is stable against every small turn, so no spiral, canting or other order lies lower. But the DFT code, with all the couplings that its k-mesh gives and none faded out, warned that the order is unstable. So it is doubtful that the order holds, though the model keeps it.", "Moments this small change their size as they turn, which the model leaves out, so the temperatures may be wrong by a factor of two or more.", "The magnons are from linear spin-wave theory without anisotropy, and the stiffness D of ħω = Dq² is 292 meV Å², the geometric mean of three principal values that run from 120 to 450. That is an exchange stiffness A of 1.8 pJ/m. But the long waves depend too much on distant couplings for that to be given as a value. The higher magnons would be broadened by the electrons' spin flips. The model holds these small moments at a fixed size, so its magnons may be far off.", "The response is on a k-mesh of 8,788 points, with a smearing of 0.1 eV.", "A metal's distant couplings converge slowly. In our test on 142 metals of up to 16 atoms, by the force theorem, a k-mesh 1.5 times as fine, with the couplings faded out by 36 Å, changed the mean-field temperature by a median 1%. It changed those stiffnesses and magnon speeds that we would give as values by a median 3%, and one in ten by over 14%, and it reversed the order's stability against small turns in 9 of the metals.", "The remaining notes are on the crystal's structure and ground state.", "Another structure of this formula, one from Alexandria in space group P4/nmm, lies 27 meV per atom below the crystal.", "The magnetic order is undecided, since the lowest states are too close to rank with confidence. DFT often gives a metal weak moments that the real one lacks, so this one's may not be real.", "The ground state leaves out spin–orbit coupling, which is strong on Rh, and can change or remove the moments, and with them the order and any gap."]}, "run_times": {"this_property": ["r²SCAN single point (2 atoms, 500 k-points, spin-polarised, light settings): 5 s on 4 vCPUs (Intel Xeon).", "r²SCAN single point with exchange couplings (2 atoms, 8,788 k-points, spin-polarised): 18 min on 4 vCPUs (Intel Xeon).", "UppASD, classical Heisenberg Monte Carlo temperature scan with the model's ground state and spin waves (1 spin and 1,120 couplings per cell, supercells of some thousands of spins): 7.1 min on 4 vCPUs (AMD EPYC).", "Together these used 1.7 vCPU-hours."]}}